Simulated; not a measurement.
{"formula": "CoNb2O6", "space_group": "C2/m", "property": "effective masses", "method": {"name": "r²SCAN+U without spin–orbit coupling or phonons, as the bare bands' conductivity masses, averaged over each edge's carriers at 300 K", "program": "The DFT code and BoltzTraP2 26.3.1"}, "notes": ["A carrier's mass is the harmonic mean over directions.", "The distance to the next band is the least at one k-point, among the states within 0.1 eV of the edge.", "The moments are held in their order, which a real crystal may have lost at 300 K. Another order, even of nearly the same energy, can halve or double a heavy mass.", "Values are capped at 50 mₑ. A heavier mass is only rough, and the interpolation's noise can make it far too light.", "These masses can depend strongly on the U, and with the same U two codes differed by a quarter in one of our tests. Real carriers in such a crystal may hop as small polarons, which are left out.", "The remaining notes are on the crystal's structure and ground state.", "In our tests on oxides, the gap in r²SCAN with a U missed measured ones by 0.5 eV on average, and was about as often too wide as too narrow.", "r²SCAN+U can choose the wrong magnetic order, or give one to a crystal that really has none."], "caution": "Some of these results are doubtful; see the notes after them.", "values": {"electron_mass_mₑ": 1.9, "electron_masses_by_direction_mₑ": {"along b": 0.83, "at 10° from a": 3.1, "at 10° from the normal to the ab plane": 16}, "electron_density_of_states_mass_mₑ": 2.4, "effective_density_of_conduction_states_at_300_K_per_cm3": 9.4e+19, "distance_to_the_next_conduction_band_of_its_spin_eV": 0.23, "hole_mass_mₑ": 19, "hole_masses_by_direction_mₑ": {"along b": 9.2, "along a": 23, "normal to the ab plane": "over 50"}, "hole_density_of_states_mass_mₑ": 14, "effective_density_of_valence_states_at_300_K_per_cm3": 1.2e+21, "distance_to_the_next_valence_band_of_its_spin_eV": 0.1}, "structure": {"cell": {"a": 9.842, "b": 3.75, "c": 6.615, "beta": 115.06}, "sites": [["Co", "2a", 0, 0, 0], ["Nb", "4i", 0.1838, 0, 0.6492], ["O", "4i", 0.0166, 0, 0.71], ["O", "4i", 0.3034, 0, 0.4316], ["O", "4i", 0.3492, 0, 0.9092]], "relaxed_in": "r²SCAN+U (U = 2.3 eV on Co)", "starting_structure": "a calculated one from the Alexandria database"}, "ground_state": {"method": "r²SCAN+U", "program": "dft", "energy_above_hull_meV_per_atom": 63, "magnetic_order": "antiferromagnetic"}, "notes_on_the_results": {"notes": ["Holes: 9.24 mₑ along b, 23.4 along a and 140 normal to the ab plane, with a harmonic mean of 19.0. Their density-of-states mass, with all bands and valleys, is 13.5 mₑ. At the edge's own wavevector, the next band of its spin lies 0.19 eV lower. Among the states within 0.1 eV of the edge, that vertical distance falls to about 0.10 eV.", "The magnetic cell is twice as large as the crystal's primitive cell. That folds the bands, so the next band can be the same one, brought from another wavevector.", "The remaining notes are on the crystal's structure and ground state.", "The crystal lies 63 meV per atom above another structure of this formula, a measured one (COD 8103680) in space group Pbcn."], "on_the_method": {"known_error": "We have no test on magnets or on bands as narrow as its holes', whose masses depend strongly on the functional and the U, and whose real carriers often hop as small polarons."}}, "run_times": {"this_property": ["r²SCAN+U single point with band energies, 5 runs (18 atoms, 200 k-points, spin-polarised): from 17 s (bands at 231 k-points) to 51 s (bands at 320 k-points) on 16 vCPUs, summing to 2.4 min.", "BoltzTraP2, band interpolation and Boltzmann transport (18 atoms, 12 bands, 564 irreducible k-points): 12 s on 4 vCPUs (AMD EPYC).", "Together these used 38 vCPU-minutes."]}}